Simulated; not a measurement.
{"formula": "BaZn2As2", "space_group": "Pnma", "property": "the band gap in LAK, TASK, mTASK or HLE17, semilocal stand-ins for a hybrid", "method": {"name": "a meta-GGA made for gaps, starting from the crystal as relaxed in r²SCAN", "program": "VASP 6.6.1", "settings": {"functional": "mTASK"}, "run_in": "mTASK", "in_general": "Each meta-GGA is self-consistent on the ground state's structure and magnetic order, without spin–orbit coupling. Against measured gaps, our mean signed errors for s–p semiconductors and for insulators over 4.5 eV were: TASK +0.1 and −0.5 eV, mTASK +0.4 and +0.5, LAK −0.2 and −2.4, HLE17 −0.3 and −1.7, and r²SCAN −0.6 and −2.5. All were low for oxides with empty d shells, and TASK averaged −0.7 in oxides and fluorides. VASP gives the levels, and our own scripts find the band edges. Any check in GPAW calls Libxc through a wrapper of our own for LAK and HLE17, and makes some of its PAW files afresh."}, "values": {"band_gap_in_mTASK_in_eV": 1.13, "excess_of_the_least_direct_gap_over_the_band_gap_in_mTASK_in_eV": 0}, "structure": {"cell": {"a": 10.032, "b": 4.246, "c": 10.874}, "sites": [["Ba", "4c", 0.247, 0.25, 0.3262], ["Zn", "4c", 0.048, 0.25, 0.6172], ["Zn", "4c", 0.099, 0.25, 0.0505], ["As", "4c", 0.3504, 0.25, 0.0399], ["As", "4c", 0.4788, 0.25, 0.6595]], "relaxed_in": "r²SCAN", "starting_structure": "a measured one from the Crystallography Open Database"}, "notes_on_the_results": {"notes": ["Band gap in mTASK, by VASP, on the structure that r²SCAN gave: 1.13 eV, direct, at Γ.", "Band gap in r²SCAN itself, by our DFT code in the ground state: 0.54 eV, direct, at Γ."]}, "run_times": {"this_calculation": ["VASP, mTASK ground state and band-edge search (20 atoms, 40 k-points): 14 min on 16 vCPUs (AMD EPYC)."]}}